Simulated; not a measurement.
{"material": "amorphous Nb₀.₉Si₀.₁O₂.₄₅ on monolayer MoS₂", "family": "amorphous insulators on monolayer channels", "design": {"channel": "MoS2", "host": "Nb", "guest": "Si", "share": 0.1, "nitrogen": 0}, "what": "one periodic stack of amorphous Nb₀.₉Si₀.₁O₂.₄₅ and monolayer MoS₂, with two interfaces", "formula": "Mo12Nb28H8O80S24Si3", "method": "A stack is periodic, with one perfect trigonal prismatic sheet of 12 formula units between the two faces of a film of the insulator. The film was melted and quenched alone by the learned potential PET-MAD, with every mass set to 25 u, and four hydrogens on each face, which extra anions balance (two H₂O in an oxide). Restraints kept it within 21 Å, the anions apart, and each hydrogen on an anion near its face. That potential, with D3's dispersion, laid the sheet on the film and set the stack's height. Then r²SCAN+rVV10 relaxed its atoms for up to about eight steps at Γ, and r²SCAN at one other k-point lined up the sheet and the film's middle by the potentials at their atoms. The insulator's edges are medians over 6 cells of the glass alone, which PET-MAD quenched and r²SCAN relaxed. They are from PBE0 with 1/ε∞ of exact exchange, in one snapshot of PET-MAD's zero-point and 300 K vibrations. The sheet is cut from the 2H crystal, as r²SCAN+rVV10 relaxes that. Its edges are the free sheet's in HSE06, each moved as spin–orbit coupling moves r²SCAN's. The code is our DFT code, but for the crystal, the spin–orbit shifts and the glass's ε∞, which are VASP's.", "check_against_measurements": {"summary": "This method failed its check, against 20 barriers for holes by photoemission on MoS₂ and WS₂ of one or more layers. A change of insulator was 1.31 eV off (root mean square), where 0.5 was allowed and predicting no change gives 1.28. The values were 1.0 eV off, and the worst, one each of TiO₂ and ZnO, 2.5 eV. Three changes of channel on silica were 0.95 eV off, against 0.57. Six conduction edges by internal photoemission were from 0.4 eV too low to 1.4 eV too high. These figures are from before hydrogen was tethered to the anions in the melt. The channel's gap, which the barrier for electrons subtracts, is unchecked, as are the density, the permittivity and the bonds.", "properties": {}}, "caveats": ["The barriers rest on the dipoles of the film's faces, which the potential and the assumed amount of hydrogen set, and the standard errors leave that out. The potential feels no long-range field, and nothing keeps a film unpolarised. So a stack's barriers are for the film's middle, between faces whose own can differ by 2 eV. An insulator that is grown on a sheet may meet it quite differently, and its screening of the sheet's gap isn't included.", "A stack has a gap if r²SCAN gives it over 0.3 eV at its one k-point. The others are averaged in, and the mean is unsound if they are the majority.", "By our own rule, a cell is partly crystallised if its cations' strongest Bragg peak is over half a perfect crystal's. Glassy ones have 0.15 to 0.4 of it, and some lie between.", "The hybrid's gaps of these glasses can miss those of real films by about 2 eV either way. Silica's is 9.9 eV against a measured 8.9 (Afanas'ev and Stesmans, 2000).", "The quick quench leaves defects in some films, such as molecules of water, or silicon with under four anions."], "this_stack": {"electron_barrier_ev": 0.29, "hole_barrier_ev": 2.842, "r2scan_gap_at_one_k_point_ev": 1.801}, "mean_of_all_stacks": {"electron_barrier_ev": 0.365, "hole_barrier_ev": 2.767, "percent_with_a_gap": 100.0}, "partly_crystallised": false, "strongest_bragg_peak_of_the_cations": 0.341, "closest_pair_across_without_hydrogen": {"atoms": "S–O", "angstrom": 2.95}, "hydrogens_on_no_anion": 0, "oxygens_with_two_or_more_hydrogens": 1, "silicons_with_under_four_anions": 0, "quench_ps": 15.3, "structure_from_learned_potential": {"lattice_angstrom": [[11.0, 0.0, 0.0], [-5.5, 9.526, 0.0], [0.0, 0.0, 26.269]], "sites_fractional": [["Mo", 0.1633, 0.6649, 0.0681], ["S", 0.83, 0.3315, 0.008], ["S", 0.8314, 0.3307, 0.1263], ["Mo", 0.3299, 0.9985, 0.0685], ["S", 0.9973, 0.6657, 0.0089], ["S", 0.9967, 0.6644, 0.1273], ["Mo", 0.1628, 0.165, 0.0681], ["S", 0.8302, 0.8313, 0.009], ["S", 0.83, 0.8327, 0.1275], ["Mo", 0.3302, 0.4987, 0.0679], ["S", 0.9965, 0.1641, 0.0084], ["S", 0.9964, 0.1661, 0.1268], ["Mo", 0.4972, 0.8316, 0.0684], ["S", 0.1641, 0.4996, 0.0084], ["S", 0.1626, 0.4978, 0.1267], ["Mo", 0.4966, 0.3318, 0.0682], ["S", 0.162, 0.9972, 0.0098], ["S", 0.163, 0.9991, 0.1277], ["Mo", 0.6641, 0.6657, 0.0685], ["S", 0.3302, 0.3316, 0.0088], ["S", 0.3299, 0.3322, 0.1272], ["Mo", 0.8304, 0.9981, 0.0679], ["S", 0.4986, 0.6659, 0.0097], ["S", 0.4967, 0.665, 0.1276], ["Mo", 0.6638, 0.1651, 0.0676], ["S", 0.3304, 0.8321, 0.0094], ["S", 0.3298, 0.8316, 0.1275], ["Mo", 0.8305, 0.4979, 0.0677], ["S", 0.4957, 0.1653, 0.0093], ["S", 0.4979, 0.1661, 0.1272], ["Mo", 0.9958, 0.831, 0.0686], ["S", 0.6634, 0.4987, 0.009], ["S", 0.6635, 0.4987, 0.1269], ["Mo", 0.997, 0.3316, 0.0671], ["S", 0.6636, 0.9976, 0.0087], ["S", 0.6645, 0.9995, 0.1271], ["O", 0.1012, 0.3555, 0.6582], ["O", 0.6028, 0.6987, 0.7024], ["O", 0.8585, 0.3701, 0.514], ["Si", 0.9292, 0.8288, 0.7111], ["O", 0.2482, 0.0222, 0.3572], ["O", 0.075, 0.6562, 0.6719], ["Nb", 0.5009, 0.3275, 0.4793], ["Nb", 0.6669, 0.7406, 0.5537], ["O", 0.9028, 0.5779, 0.5863], ["O", 0.4982, 0.7272, 0.3892], ["Nb", 0.9211, 0.2761, 0.6903], ["O", 0.3461, 0.8549, 0.8817], ["O", 0.5112, 0.281, 0.3971], ["O", 0.6291, 0.6165, 0.6073], ["O", 0.5482, 0.0227, 0.3759], ["Nb", 0.3099, 0.6159, 0.5186], ["O", 0.6214, 0.8473, 0.6118], ["O", 0.9596, 0.2237, 0.7534], ["O", 0.0054, 0.6376, 0.4797], ["O", 0.6724, 0.4298, 0.6531], ["Nb", 0.5738, 0.5321, 0.6753], ["O", 0.7098, 0.2276, 0.3036], ["O", 0.7793, 0.6826, 0.5216], ["O", 0.2868, 0.6728, 0.4512], ["O", 0.1368, 0.4444, 0.4952], ["O", 0.0918, 0.9149, 0.693], ["O", 0.5014, 0.66, 0.5155], ["O", 0.9797, 0.896, 0.3141], ["Nb", 0.6729, 0.8948, 0.6764], ["O", 0.4215, 0.1937, 0.8233], ["O", 0.0441, 0.7987, 0.3973], ["O", 0.8074, 0.9334, 0.5409], ["O", 0.5465, 0.4352, 0.7394], ["Nb", 0.6344, 0.2176, 0.3743], ["Si", 0.2606, 0.4723, 0.6406], ["Nb", 0.8753, 0.5279, 0.6538], ["O", 0.7548, 0.9506, 0.3492], ["Nb", 0.9648, 0.3593, 0.462], ["O", 0.7887, 0.4388, 0.2275], ["O", 0.2135, 0.8918, 0.2565], ["O", 0.8542, 0.9153, 0.6901], ["O", 0.4699, 0.4635, 0.835], ["O", 0.8194, 0.3237, 0.6266], ["O", 0.0115, 0.8694, 0.8868], ["O", 0.3791, 0.4334, 0.6587], ["O", 0.7012, 0.4598, 0.4611], ["O", 0.8975, 0.4195, 0.7135], ["O", 0.0371, 0.4948, 0.4054], ["Nb", 0.5804, 0.4921, 0.3776], ["Nb", 0.8612, 0.8755, 0.3697], ["O", 0.2138, 0.7461, 0.351], ["O", 0.9687, 0.651, 0.2995], ["O", 0.2842, 0.7873, 0.7595], ["O", 0.9121, 0.809, 0.7723], ["O", 0.5098, 0.8806, 0.7124], ["Nb", 0.4374, 0.9834, 0.5152], ["O", 0.2686, 0.8982, 0.4538], ["O", 0.2351, 0.3298, 0.7803], ["O", 0.1925, 0.129, 0.6158], ["Nb", 0.0497, 0.2005, 0.8133], ["O", 0.8815, 0.0481, 0.8431], ["O", 0.7406, 0.6823, 0.3743], ["Nb", 0.1275, 0.8476, 0.32], ["O", 0.428, 0.6527, 0.9006], ["O", 0.5176, 0.0043, 0.8008], ["O", 0.5758, 0.0798, 0.5688], ["O", 0.0181, 0.0197, 0.4116], ["Nb", 0.4428, 0.0462, 0.8621], ["O", 0.5411, 0.9219, 0.4743], ["Nb", 0.9333, 0.0202, 0.4864], ["Nb", 0.1475, 0.6928, 0.418], ["O", 0.3815, 0.3179, 0.5365], ["O", 0.6292, 0.3646, 0.549], ["O", 0.3188, 0.9195, 0.6535], ["O", 0.514, 0.155, 0.4786], ["Nb", 0.2705, 0.0687, 0.6658], ["Si", 0.4542, 0.8589, 0.7715], ["O", 0.326, 0.7765, 0.5453], ["O", 0.4746, 0.4741, 0.3276], ["O", 0.1046, 0.3167, 0.8722], ["O", 0.7228, 0.7549, 0.8598], ["Nb", 0.1885, 0.002, 0.4255], ["O", 0.4748, 0.4601, 0.4409], ["O", 0.2687, 0.0459, 0.9012], ["O", 0.291, 0.1729, 0.4611], ["O", 0.0645, 0.1695, 0.5326], ["Nb", 0.2178, 0.1401, 0.5416], ["O", 0.7627, 0.0972, 0.6772], ["Nb", 0.2591, 0.7554, 0.6883], ["O", 0.3178, 0.1714, 0.7239], ["Nb", 0.9147, 0.8905, 0.838], ["O", 0.3072, 0.6208, 0.6699], ["O", 0.27, 0.5064, 0.5814], ["O", 0.0717, 0.9638, 0.4975], ["O", 0.5838, 0.1369, 0.9013], ["O", 0.3022, 0.0219, 0.5479], ["O", 0.4871, 0.7457, 0.797], ["Nb", 0.8578, 0.463, 0.2941], ["Nb", 0.3963, 0.3143, 0.7819], ["Nb", 0.6062, 0.8958, 0.4085], ["O", 0.8395, 0.6693, 0.6867], ["O", 0.464, 0.1836, 0.6386], ["O", 0.928, 0.176, 0.4551], ["Nb", 0.6285, 0.252, 0.6013], ["O", 0.767, 0.8865, 0.4419], ["Nb", 0.527, 0.6509, 0.849], ["O", 0.1019, 0.0661, 0.811], ["O", 0.7814, 0.2734, 0.4144], ["O", 0.7187, 0.4327, 0.3434], ["Nb", 0.8395, 0.543, 0.5129], ["O", 0.9949, 0.4082, 0.2993], ["H", 0.7882, 0.5052, 0.2037], ["H", 0.7332, 0.1562, 0.2955], ["H", 0.2525, 0.8909, 0.224], ["H", 0.0619, 0.4394, 0.3269], ["H", 0.1675, 0.9645, 0.8974], ["H", 0.1898, 0.4045, 0.8778], ["H", 0.2632, 0.1285, 0.8931], ["H", 0.3658, 0.785, 0.8962]]}, "structure_after_r2scan": {"lattice_angstrom": [[11.0, 0.0, 0.0], [-5.5, 9.526, 0.0], [0.0, 0.0, 26.269]], "sites_fractional": [["Mo", 0.1349, 0.6463, 0.0714], ["S", 0.8013, 0.3127, 0.0111], ["S", 0.8017, 0.3116, 0.1299], ["Mo", 0.3012, 0.9801, 0.0716], ["S", 0.9685, 0.6466, 0.0118], ["S", 0.9684, 0.6462, 0.1306], ["Mo", 0.1345, 0.1463, 0.0715], ["S", 0.801, 0.8125, 0.0119], ["S", 0.8019, 0.8139, 0.1311], ["Mo", 0.3017, 0.4798, 0.0718], ["S", 0.9683, 0.1457, 0.0115], ["S", 0.9679, 0.1468, 0.1305], ["Mo", 0.4685, 0.8132, 0.0719], ["S", 0.1361, 0.4805, 0.0117], ["S", 0.1339, 0.4791, 0.1307], ["Mo", 0.4678, 0.3126, 0.0717], ["S", 0.1336, 0.979, 0.0125], ["S", 0.1342, 0.9797, 0.1311], ["Mo", 0.6351, 0.647, 0.0719], ["S", 0.3017, 0.3131, 0.012], ["S", 0.3011, 0.3127, 0.1311], ["Mo", 0.8014, 0.9797, 0.0712], ["S", 0.4688, 0.6465, 0.013], ["S", 0.4682, 0.6465, 0.1315], ["Mo", 0.6347, 0.146, 0.0708], ["S", 0.3021, 0.8135, 0.0122], ["S", 0.3011, 0.8132, 0.131], ["Mo", 0.802, 0.4792, 0.0711], ["S", 0.4673, 0.1464, 0.0121], ["S", 0.4687, 0.1463, 0.1309], ["Mo", 0.9677, 0.8128, 0.0715], ["S", 0.6346, 0.48, 0.0122], ["S", 0.6356, 0.4799, 0.1307], ["Mo", 0.9683, 0.3129, 0.0707], ["S", 0.6342, 0.9786, 0.0116], ["S", 0.6355, 0.9806, 0.1308], ["O", 0.1088, 0.3629, 0.6566], ["O", 0.6071, 0.7026, 0.7003], ["O", 0.8711, 0.378, 0.5122], ["Si", 0.9363, 0.8326, 0.7098], ["O", 0.2626, 0.0289, 0.3553], ["O", 0.0824, 0.6594, 0.6712], ["Nb", 0.5104, 0.3324, 0.4779], ["Nb", 0.6761, 0.7469, 0.5522], ["O", 0.9128, 0.5832, 0.5844], ["O", 0.5124, 0.7298, 0.3894], ["Nb", 0.9283, 0.2811, 0.6889], ["O", 0.3453, 0.8593, 0.8773], ["O", 0.5157, 0.2876, 0.3966], ["O", 0.6379, 0.6243, 0.6056], ["O", 0.5598, 0.0264, 0.3761], ["Nb", 0.3197, 0.6208, 0.5169], ["O", 0.6303, 0.8535, 0.6104], ["O", 0.9677, 0.2308, 0.7518], ["O", 0.0152, 0.6463, 0.4772], ["O", 0.6795, 0.4353, 0.6496], ["Nb", 0.5801, 0.536, 0.674], ["O", 0.7083, 0.2322, 0.3047], ["O", 0.7884, 0.688, 0.5199], ["O", 0.2966, 0.6779, 0.4493], ["O", 0.1486, 0.4488, 0.4924], ["O", 0.0984, 0.9183, 0.6907], ["O", 0.511, 0.6661, 0.5136], ["O", 0.9945, 0.9072, 0.3123], ["Nb", 0.6799, 0.8999, 0.6753], ["O", 0.4238, 0.2027, 0.8245], ["O", 0.0554, 0.8091, 0.3956], ["O", 0.8191, 0.9396, 0.5403], ["O", 0.5549, 0.4404, 0.737], ["Nb", 0.6396, 0.221, 0.3764], ["Si", 0.2683, 0.4792, 0.6392], ["Nb", 0.8836, 0.5339, 0.6522], ["O", 0.7677, 0.9556, 0.3488], ["Nb", 0.9748, 0.3635, 0.4602], ["O", 0.7946, 0.4524, 0.2296], ["O", 0.2205, 0.891, 0.2544], ["O", 0.8604, 0.9198, 0.6902], ["O", 0.4744, 0.4748, 0.8316], ["O", 0.8278, 0.3307, 0.6245], ["O", 0.024, 0.8782, 0.8853], ["O", 0.3859, 0.4376, 0.6562], ["O", 0.7128, 0.4665, 0.4585], ["O", 0.9019, 0.4236, 0.7116], ["O", 0.0477, 0.5007, 0.4038], ["Nb", 0.5931, 0.502, 0.3776], ["Nb", 0.8772, 0.8832, 0.3685], ["O", 0.2272, 0.7561, 0.3506], ["O", 0.9793, 0.6562, 0.3029], ["O", 0.2923, 0.7944, 0.7589], ["O", 0.9221, 0.8095, 0.7708], ["O", 0.5197, 0.8893, 0.7121], ["Nb", 0.45, 0.9891, 0.5129], ["O", 0.2805, 0.9049, 0.4515], ["O", 0.2398, 0.3304, 0.7768], ["O", 0.2005, 0.1319, 0.6144], ["Nb", 0.0548, 0.2021, 0.8121], ["O", 0.8866, 0.0493, 0.8399], ["O", 0.7562, 0.6907, 0.3727], ["Nb", 0.1379, 0.8534, 0.318], ["O", 0.4475, 0.6677, 0.9017], ["O", 0.5226, 0.0184, 0.799], ["O", 0.5879, 0.0885, 0.5656], ["O", 0.0324, 0.0301, 0.4105], ["Nb", 0.4467, 0.0547, 0.8618], ["O", 0.5547, 0.9273, 0.4736], ["Nb", 0.9449, 0.0246, 0.4855], ["Nb", 0.1577, 0.6988, 0.4168], ["O", 0.3927, 0.3228, 0.536], ["O", 0.6409, 0.3704, 0.5456], ["O", 0.3284, 0.9242, 0.6529], ["O", 0.5271, 0.1598, 0.4741], ["Nb", 0.2797, 0.0732, 0.6649], ["Si", 0.463, 0.8709, 0.7713], ["O", 0.3366, 0.7832, 0.5425], ["O", 0.4886, 0.482, 0.3271], ["O", 0.1187, 0.3128, 0.8721], ["O", 0.7352, 0.7592, 0.8584], ["Nb", 0.2015, 0.0098, 0.4232], ["O", 0.4863, 0.4682, 0.4415], ["O", 0.2771, 0.0545, 0.9048], ["O", 0.3008, 0.1795, 0.4603], ["O", 0.0768, 0.1752, 0.5313], ["Nb", 0.2291, 0.1448, 0.5406], ["O", 0.7698, 0.1033, 0.675], ["Nb", 0.2669, 0.7605, 0.6881], ["O", 0.3302, 0.1759, 0.7226], ["Nb", 0.9255, 0.8938, 0.8361], ["O", 0.3172, 0.6281, 0.6687], ["O", 0.2773, 0.5142, 0.5799], ["O", 0.0831, 0.9686, 0.4966], ["O", 0.5871, 0.1382, 0.9013], ["O", 0.3151, 0.0281, 0.5457], ["O", 0.5011, 0.7625, 0.7978], ["Nb", 0.8624, 0.4677, 0.2953], ["Nb", 0.4037, 0.3228, 0.7813], ["Nb", 0.6198, 0.9, 0.4074], ["O", 0.845, 0.6738, 0.6845], ["O", 0.4715, 0.187, 0.6354], ["O", 0.9352, 0.1786, 0.4546], ["Nb", 0.6377, 0.2591, 0.5993], ["O", 0.7796, 0.8898, 0.4412], ["Nb", 0.5397, 0.6633, 0.8487], ["O", 0.1071, 0.0684, 0.8073], ["O", 0.7925, 0.2788, 0.4137], ["O", 0.7292, 0.4396, 0.3466], ["Nb", 0.8492, 0.5496, 0.5109], ["O", 0.9938, 0.4052, 0.2987], ["H", 0.753, 0.4946, 0.2088], ["H", 0.728, 0.1593, 0.2946], ["H", 0.2548, 0.8803, 0.2219], ["H", 0.0605, 0.4344, 0.3265], ["H", 0.1759, 0.9752, 0.899], ["H", 0.1975, 0.4044, 0.8792], ["H", 0.2738, 0.1404, 0.9025], ["H", 0.3726, 0.8005, 0.8961]]}, "definitions": "The barrier for holes is the channel's valence edge less the insulator's, and that for electrons is the insulator's conduction edge less the channel's. By our own rule, the glass's valence edge passes over one filled level for every 20 anions, which in oxides usually puts it 0.2 to 0.7 eV under the highest, and with nitrogen can put it further. Its conduction edge passes over up to as many empty levels that are spread over fewer than ten atoms.", "run_times": ["r²SCAN and HSE06 on the channel in our DFT code, 2 runs (3 to 12 atoms): 8 to 30 s each on 16 vCPUs (AMD EPYC, Intel Xeon).", "melt, quench and vibrations of the glass with PET-MAD, 6 runs (100 atoms): 766 to 1,734 s each on 4 vCPUs (AMD EPYC, Intel Xeon).", "r²SCAN relaxation of the glass in our DFT code, 6 runs (100 atoms): 225 to 1,044 s each on 16 vCPUs (AMD EPYC, Intel Xeon).", "levels of the glass in our DFT code, once with HSE06 and twice with dielectric-dependent PBE0, 6 runs (100 atoms): 267 to 774 s each on 16 vCPUs (AMD EPYC, Intel Xeon).", "melt and quench of the film with PET-MAD, 16 runs (119 atoms): 1,344 to 2,400 s each on 4 vCPUs (AMD EPYC).", "relaxation of the sheet on the film with PET-MAD and D3, 16 runs (155 atoms): 226 to 376 s each on 4 vCPUs (AMD EPYC, Intel Xeon).", "r²SCAN+rVV10 relaxation of the stack in our DFT code, 16 runs (155 atoms): 56 to 129 s each on 16 vCPUs (AMD EPYC, Intel Xeon)."]}